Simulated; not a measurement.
{"formula": "MnCrV4O12", "space_group": "P1", "property": "piezoelectric response", "method": {"name": "PBEsol+U (U = 2.8 eV on Cr, 3.9 eV on Mn and 2.4 eV on V), from the Berry phases and stresses of strained cells, the Born charges and the vibrations at Γ, at 0 K, in its magnetic order", "program": "dft", "known_error": "In our tests of r²SCAN on three crystals like wurtzite, d₃₃ was 2 to 20% from the measured one, and a soft crystal's coefficients, or those whose electrons' and atoms' parts largely cancel, can be much further off; none of those tests was on a magnet or was in PBEsol+U."}, "notes": ["The coefficients are the independent ones of one domain, in Voigt's notation, with x along a and y in the plane of a and b. e is for a held strain, and d for a free crystal. Both change sign in the inverted crystal.", "The remaining notes are on the crystal's structure and ground state.", "In our tests on oxides, the gap in r²SCAN with a U missed measured ones by 0.5 eV on average, and was about as often too wide as too narrow.", "r²SCAN+U can choose the wrong magnetic order, or give one to a crystal that really has none.", "With a U, an order of the d orbitals can distort a crystal far more than it really does."], "caution": "The crystal's structure or ground state is in some doubt; see the notes after the results.", "values": {"largest_longitudinal_e_C_per_m2": 0.55, "largest_longitudinal_d_pC_per_N": 12.8, "largest_shear_d_pC_per_N": 19.2, "size_of_hydrostatic_d_pC_per_N": 3.8, "largest_longitudinal_g_mV_m_per_N": 100, "largest_thickness_coupling_k2_percent": 2.9, "largest_shear_thickness_coupling_k2_percent": 4.8, "largest_clamped_film_e31f_C_per_m2": 0.64, "largest_harvesting_figure_GPa": 3.4, "e_C_per_m2": {"e11": 0.06, "e12": 0.08, "e13": -0.16, "e14": -0.01, "e15": 0.16, "e16": -0.35, "e21": -0.41, "e22": -0.06, "e23": 0.05, "e24": 0.13, "e25": -0.01, "e26": 0.06, "e31": -0.08, "e32": -0.13, "e33": -0.37, "e34": -0.23, "e35": 0.06, "e36": -0.02}, "d_pC_per_N": {"d11": 2.2, "d12": 3.3, "d13": -4.9, "d14": -1.4, "d15": 8.5, "d16": -14.8, "d21": -5.9, "d22": 0.3, "d23": 3.2, "d24": 6.2, "d25": -1.8, "d26": 3.7, "d31": 1.5, "d32": 0.1, "d33": -4.5, "d34": -9.8, "d35": 3.7, "d36": -2.3}}, "structure": {"cell": {"a": 5.746, "b": 6.678, "c": 6.763, "alpha": 83.78, "beta": 75.41, "gamma": 74.63}, "sites": [["Mn", "1a", 0, 0, 0], ["Cr", "1a", 0.496, 0.8293, 0.1708], ["V", "1a", 0.4803, 0.3041, 0.2961], ["V", "1a", 0.4895, 0.7136, 0.6928], ["V", "1a", 0.9824, 0.5261, 0.8861], ["V", "1a", 0.9934, 0.1184, 0.4721], ["O", "1a", 0.1262, 0.9465, 0.2836], ["O", "1a", 0.1848, 0.2931, 0.4412], ["O", "1a", 0.2741, 0.5454, 0.7493], ["O", "1a", 0.3955, 0.8718, 0.9062], ["O", "1a", 0.4633, 0.5416, 0.1888], ["O", "1a", 0.537, 0.823, 0.4516], ["O", "1a", 0.5754, 0.1137, 0.1258], ["O", "1a", 0.6876, 0.2509, 0.4582], ["O", "1a", 0.7888, 0.5445, 0.7243], ["O", "1a", 0.854, 0.7321, 0.05], ["O", "1a", 0.9905, 0.9956, 0.6956], ["O", "1a", 0.9994, 0.3006, 0.0223]], "relaxed_in": "r²SCAN+U (U = 1.7 eV on Mn, 1 eV on Cr and 1 eV on V)", "starting_structure": "a calculated one from the Alexandria database"}, "ground_state": {"method": "r²SCAN+U", "program": "dft", "energy_above_hull_meV_per_atom": 46, "magnetic_order": "antiferromagnetic"}, "notes_on_the_results": {"notes": ["In r²SCAN+U the gap is under 0.3 eV, so the crystal was relaxed again in PBEsol+U, with a U of 2.8 eV on Cr, 3.9 eV on Mn and 2.4 eV on V. These results are for that crystal, and the structure that is given is the one from which it began. The new cell is 0.5% larger, and its gap on the k-mesh is 0.19 eV. Part of any difference from a crystal whose values are in another functional is then the functional's.", "Elastic constants, with the atoms free and no field: C₁₁ = 100, C₁₂ = 45.5, C₁₃ = 45.9, C₂₂ = 122, C₂₃ = 29.4, C₃₃ = 108, C₄₄ = 23.1, C₅₅ = 30.4 and C₆₆ = 29.7 GPa, among others.", "The longitudinal e is largest in size along (x, y, z) = (0.79, −0.60, 0.16), at +0.55 C/m². Of that, +0.01 comes from the electrons with the atoms held, and +0.54 from the atoms' shifts.", "A plate's most nearly longitudinal thickness vibration has a coupling k² of up to 2.9%, with the plate's normal along (x, y, z) = (0.75, −0.64, 0.17). Along it, the static permittivity with the cell held is 12.9, and the stiffness against stretching is 85 GPa. A shear thickness vibration's k² is up to 4.8%, with the normal along (x, y, z) = (0.53, −0.22, 0.82). Its motion is along (x, y, z) = (−0.54, 0.74, 0.41), with an e of 0.39 C/m² in size and a stiffness at zero field of 21.8 GPa. The static permittivity along that normal is 15.8.", "In a film that its substrate holds in the plane, the transverse coefficient e₃₁,f, which is the charge on its faces for a stretch in the plane, is up to 0.64 C/m² in size, with the film's normal along (x, y, z) = (0.63, −0.66, 0.40). With that normal, e₃₁,f is −0.64 C/m² for a stretch along (x, y, z) = (−0.08, 0.45, 0.89), against −0.33 for one across that. Of the −0.64, +0.03 comes from the electrons with the atoms held, and −0.67 from the atoms' shifts, to which the vibration at 105 cm⁻¹ (66% O, 19% V and 14% Mn, by kinetic energy) gives −0.45. The harvesting figure e₃₁,f²/ε is up to 3.4 GPa, with the normal along (x, y, z) = (0.57, −0.74, 0.36), where e₃₁,f is 0.63 C/m² in size and the film's relative permittivity is 13.2.", "In size, the largest longitudinal d is 12.8 pC/N, along (x, y, z) = (0.77, −0.57, 0.28). The largest voltage coefficient g of a plate with electrodes on its faces, which is d over the free crystal's permittivity, both along its normal, is 100 mV m/N, along (x, y, z) = (0.74, −0.64, 0.21). The largest shear coefficient of any cut is 19.2 pC/N in size, with the field along (x, y, z) = (0.51, −0.24, 0.83), and the shear in a plane that contains the field. The hydrostatic coefficient, which is the polarisation that an equal pressure on all sides gives, is 3.8 pC/N in size.", "The remaining notes are on the crystal's structure and ground state.", "The crystal's relaxation began in space group C2 with 18 atoms in the primitive cell, and didn't keep that symmetry.", "Against the structure on which the magnetic orders were first compared, the lowest one's relaxation strains the crystal by up to 1.3% and shifts atoms by up to 0.09 Å."]}, "run_times": {"this_property": ["PBEsol+U single point, 7 runs (36 atoms, spin-polarised): from 19 s (24 k-points) to 82 s (96 k-points) on 16 vCPUs (Intel Xeon), summing to 3.8 min.", "PBEsol+U search for the lowest filling of the orbitals (36 atoms, 6 k-points, spin-polarised, light settings): 2.1 min on 4 vCPUs (Intel Xeon).", "PBEsol+U relaxation (36 atoms, 40 k-points, spin-polarised, 8 steps): 1.8 min on 16 vCPUs (Intel Xeon).", "PBEsol+U single point with band energies, 2 runs (36 atoms, 96 k-points, spin-polarised): 2.1 min (bands at 132 k-points) and 2.2 min (bands at 45 k-points) on 16 vCPUs (Intel Xeon).", "PBEsol+U DFPT Γ-point phonons, permittivity and Born charges with their ground state (36 atoms, 96 k-points, further k-points of its own for the field's response, spin-polarised): 54 min on 16 vCPUs (Intel Xeon).", "PBEsol+U single point with Berry-phase polarisation, 13 runs (36 atoms, 224 k-points, spin-polarised): 2.5 to 5.3 min each on 16 vCPUs (Intel Xeon), summing to 46 min.", "Together these used 29 vCPU-hours."]}}